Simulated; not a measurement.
{"material": "Zn₀.₄₃₇₅Cd₀.₃₇₅Mg₀.₁₈₇₅Se/InP on InP(110)", "family": "junctions between semiconductors of different families", "design": {"substrate": "InP", "face": "110", "first": "Zn0.4375Cd0.375Mg0.1875Se", "second": "InP"}, "junction": "Zn₀.₄₃₇₅Cd₀.₃₇₅Mg₀.₁₈₇₅Se/InP on InP(110)", "substrate": "InP", "face": "110", "method": "VASP. Each layer is strained to the substrate's lattice and relaxed in r²SCAN+rVV10. Its band edges are HSE06's, plus the shift that spin–orbit coupling gives the valence edge in r²SCAN. A superlattice of the two, relaxed in r²SCAN, lines them up. An alloy's conduction edge is the centre of its lowest unfolded valley. Its valence edge comes from the centre of its cell's three top levels, split again by the standard three-band formula, with its parents' calculated splitting under this strain and the cell's own strength of spin–orbit coupling.", "check_against_measurements": {"summary": "Against 14 measured junctions between families, the barrier for holes missed by 0.38 eV on average and by up to 0.75. Ten have germanium or its tin alloy as one side, six of them from one laboratory, and all ten steps came out too large in size. Only two join a III–V to a II–VI, and both came out about 0.2 eV too small. The other two, with silicon and copper chloride, came out 0.6 eV too small, and silicon-rich layers were left out of these rules after that was seen. Ten were measured on (001), where the offset depends on the interface's make-up, and all were calculated on (110). Barriers for electrons missed by 0.34 on average, their changes were no better than predicting none, and the gaps weren't scored.", "properties": {"barrier for holes": {"bar": "missed, with values 0.38 eV off on average against a bar of 0.34, though its error in a change is 0.17 where predicting no change has 0.49", "least_change_taken_as_resolved": "0.65 eV"}}, "failed": {"barrier for electrons": "an error in a change of 0.34 eV, against a bar of 0.17 and 0.33 for predicting no change"}}, "limits": "The atoms are at rest and the interfaces abrupt. Each layer is taken as coherent and uniform, whether or not it could be grown so. This method's gaps are mostly too small, by up to about 0.3 eV in cubic III–V compounds, 0.5 in cubic II–VI ones and 0.9 in ZnO, so it can close a narrow gap that is really open. Real interfaces between families mix and dope each other, which is left out. Against the centre of the top levels in cells of 256 atoms, in r²SCAN without spin–orbit coupling, an alloy's valence edge was mostly within 0.04 eV, but up to 0.12 too low in alloys of very unlike anions, whose highest, partly localised level lay up to 0.18 above it. The small cell also mixes the valleys, so the conduction edge can lie 0.3 eV above the cell's lowest level, and is then uncertain by about 0.1.", "definition": "A barrier is the step in energy that a carrier meets in passing from the first layer into the second, as the mean of the superlattice's two interfaces. For electrons it is the second layer's conduction edge less the first's, and for holes the first layer's valence edge less the second's.", "barriers_eV": {"HSE06": {"electrons": -0.097, "holes": -0.66}, "HSE06 with spin–orbit coupling": {"electrons": -0.097, "holes": -0.576}}, "alignment_as_calculated": "of type I, with both carriers in the second layer, though its smaller barrier is near enough to zero for the method's error to change the type", "first_layer": {"material": "Zn0.4375Cd0.375Mg0.1875Se", "cell": "one special quasirandom structure of 32 atoms", "unstrained_a_by_Vegards_law_A": 5.877, "mean_strain_in_plane_percent": 0.14, "strain_along_growth_axis_percent": -0.26, "mean_tensile_stress_in_plane_GPa": 0.2, "mean_bond_lengths_A": {"Cd–Se": 2.636, "Mg–Se": 2.563, "Zn–Se": 2.466}, "band_gap_eV": {"HSE06": 2.169, "HSE06 with spin–orbit coupling": 2.057}, "HSE06_valleys_above_conduction_edge_eV": {"Γ": [0.0], "L": [1.54, 1.55, 1.52, 1.51], "X": [1.77, 1.76, 1.69], "Δ": [1.9, 1.9, 1.86]}, "splitting_of_top_two_valence_bands_from_its_parents_under_this_strain_eV": 0.009, "small_cells_own_highest_level_above_the_valence_edge_eV": 0.019, "structure_before_relaxing": {"cell_A": [[8.323, 0.0, 0.0], [0.0, 11.77, 0.0], [0.0, 0.0, 8.305]], "symbols": ["Zn", "Se", "Zn", "Se", "Cd", "Se", "Cd", "Se", "Zn", "Se", "Zn", "Se", "Zn", "Se", "Zn", "Se", "Cd", "Se", "Mg", "Se", "Cd", "Se", "Cd", "Se", "Zn", "Se", "Mg", "Se", "Cd", "Se", "Mg", "Se"], "positions_A": [[0.0, 0.0, 1.038], [0.0, 1.471, 3.114], [2.081, 2.942, 3.114], [2.081, 4.414, 1.038], [0.0, 0.0, 5.19], [0.0, 1.471, 7.266], [2.081, 2.942, 7.266], [2.081, 4.414, 5.19], [0.0, 5.885, 1.038], [0.0, 7.356, 3.114], [2.081, 8.828, 3.114], [2.081, 10.299, 1.038], [0.0, 5.885, 5.19], [0.0, 7.356, 7.266], [2.081, 8.828, 7.266], [2.081, 10.299, 5.19], [4.161, 0.0, 1.038], [4.161, 1.471, 3.114], [6.242, 2.942, 3.114], [6.242, 4.414, 1.038], [4.161, 0.0, 5.19], [4.161, 1.471, 7.266], [6.242, 2.942, 7.266], [6.242, 4.414, 5.19], [4.161, 5.885, 1.038], [4.161, 7.356, 3.114], [6.242, 8.828, 3.114], [6.242, 10.299, 1.038], [4.161, 5.885, 5.19], [4.161, 7.356, 7.266], [6.242, 8.828, 7.266], [6.242, 10.299, 5.19]]}, "structure_after_relaxing": {"cell_A": [[8.323, 0.0, 0.0], [0.0, 11.77, 0.0], [0.0, 0.0, 8.289]], "symbols": ["Zn", "Se", "Zn", "Se", "Cd", "Se", "Cd", "Se", "Zn", "Se", "Zn", "Se", "Zn", "Se", "Zn", "Se", "Cd", "Se", "Mg", "Se", "Cd", "Se", "Cd", "Se", "Zn", "Se", "Mg", "Se", "Cd", "Se", "Mg", "Se"], "positions_A": [[0.039, -0.055, 1.064], [0.079, 1.502, 2.978], [2.048, 2.995, 3.07], [2.078, 4.542, 1.149], [0.036, -0.043, 5.132], [0.004, 1.357, 7.363], [2.036, 3.014, 7.299], [1.959, 4.415, 5.074], [0.036, 5.933, 1.061], [0.061, 7.307, 3.109], [2.045, 8.748, 3.075], [1.956, 10.166, 1.042], [0.035, 5.927, 5.156], [0.071, 7.26, 7.254], [2.045, 8.739, 7.29], [2.07, 10.042, 5.179], [4.105, -0.059, 1.079], [4.101, 1.644, 3.104], [6.295, 3.002, 3.056], [6.239, 4.644, 1.089], [4.106, -0.052, 5.132], [4.16, 1.489, 7.251], [6.288, 3.027, 7.297], [6.359, 4.51, 5.123], [4.119, 5.941, 1.064], [4.109, 7.434, 2.997], [6.29, 8.779, 3.069], [6.354, 10.313, 1.051], [4.121, 5.927, 5.167], [4.101, 7.39, 7.374], [6.291, 8.768, 7.303], [6.234, 10.171, 5.179]]}}, "second_layer": {"material": "InP", "cell": "four atoms", "unstrained_a_by_Vegards_law_A": 5.885, "mean_strain_in_plane_percent": 0.0, "strain_along_growth_axis_percent": -0.0, "mean_tensile_stress_in_plane_GPa": -0.0, "mean_bond_lengths_A": {"In–P": 2.548}, "band_gap_eV": {"HSE06": 1.411, "HSE06 with spin–orbit coupling": 1.384}, "HSE06_valleys_above_conduction_edge_eV": {"Γ": [0.0], "L": [0.81, 0.81, 0.81, 0.81], "X": [0.97, 0.97, 0.97], "Δ": [1.04, 1.04, 1.04]}, "r2SCAN_splitting_of_top_two_valence_bands_eV": 0.0, "structure_before_relaxing": {"cell_A": [[4.161, 0.0, 0.0], [0.0, 5.885, 0.0], [0.0, 0.0, 4.161]], "symbols": ["In", "P", "In", "P"], "positions_A": [[0.0, 0.0, 1.04], [0.0, 1.471, 3.121], [2.081, 2.942, 3.121], [2.081, 4.414, 1.04]]}, "structure_after_relaxing": {"cell_A": [[4.161, 0.0, 0.0], [0.0, 5.885, 0.0], [0.0, 0.0, 4.161]], "symbols": ["In", "P", "In", "P"], "positions_A": [[0.0, 0.0, 1.04], [0.0, 1.471, 3.121], [2.081, 2.942, 3.121], [2.081, 4.414, 1.04]]}}, "superlattice_before_relaxing": {"cell_A": [[8.323, 0.0, 0.0], [0.0, 11.77, 0.0], [0.0, 0.0, 33.224]], "symbols": ["Zn", "Se", "Zn", "Se", "Cd", "Se", "Cd", "Se", "Zn", "Se", "Zn", "Se", "Zn", "Se", "Zn", "Se", "Cd", "Se", "Mg", "Se", "Cd", "Se", "Cd", "Se", "Zn", "Se", "Mg", "Se", "Cd", "Se", "Mg", "Se", "Zn", "Se", "Zn", "Se", "Cd", "Se", "Cd", "Se", "Zn", "Se", "Zn", "Se", "Zn", "Se", "Zn", "Se", "Cd", "Se", "Mg", "Se", "Cd", "Se", "Cd", "Se", "Zn", "Se", "Mg", "Se", "Cd", "Se", "Mg", "Se", "In", "P", "In", "P", "In", "P", "In", "P", "In", "P", "In", "P", "In", "P", "In", "P", "In", "P", "In", "P", "In", "P", "In", "P", "In", "P", "In", "P", "In", "P", "In", "P", "In", "P", "In", "P", "In", "P", "In", "P", "In", "P", "In", "P", "In", "P", "In", "P", "In", "P", "In", "P", "In", "P", "In", "P", "In", "P", "In", "P", "In", "P", "In", "P"], "positions_A": [[0.039, 11.715, 1.064], [0.079, 1.502, 2.978], [2.048, 2.995, 3.07], [2.078, 4.542, 1.149], [0.036, 11.727, 5.132], [0.004, 1.357, 7.363], [2.036, 3.014, 7.299], [1.959, 4.415, 5.074], [0.036, 5.933, 1.061], [0.061, 7.307, 3.109], [2.045, 8.748, 3.075], [1.956, 10.166, 1.042], [0.035, 5.927, 5.156], [0.071, 7.26, 7.254], [2.045, 8.739, 7.29], [2.07, 10.042, 5.179], [4.105, 11.711, 1.079], [4.101, 1.644, 3.104], [6.295, 3.002, 3.056], [6.239, 4.644, 1.089], [4.106, 11.718, 5.132], [4.16, 1.489, 7.251], [6.288, 3.027, 7.297], [6.359, 4.51, 5.123], [4.119, 5.941, 1.064], [4.109, 7.434, 2.997], [6.29, 8.779, 3.069], [6.354, 10.313, 1.051], [4.121, 5.927, 5.167], [4.101, 7.39, 7.374], [6.291, 8.768, 7.303], [6.234, 10.171, 5.179], [0.039, 11.715, 9.353], [0.079, 1.502, 11.268], [2.048, 2.995, 11.359], [2.078, 4.542, 9.439], [0.036, 11.727, 13.422], [0.004, 1.357, 15.653], [2.036, 3.014, 15.588], [1.959, 4.415, 13.363], [0.036, 5.933, 9.35], [0.061, 7.307, 11.399], [2.045, 8.748, 11.365], [1.956, 10.166, 9.332], [0.035, 5.927, 13.446], [0.071, 7.26, 15.544], [2.045, 8.739, 15.579], [2.07, 10.042, 13.468], [4.105, 11.711, 9.368], [4.101, 1.644, 11.393], [6.295, 3.002, 11.345], [6.239, 4.644, 9.378], [4.106, 11.718, 13.421], [4.16, 1.489, 15.54], [6.288, 3.027, 15.586], [6.359, 4.51, 13.412], [4.119, 5.941, 9.354], [4.109, 7.434, 11.286], [6.29, 8.779, 11.358], [6.354, 10.313, 9.34], [4.121, 5.927, 13.456], [4.101, 7.39, 15.663], [6.291, 8.768, 15.593], [6.234, 10.171, 13.469], [0.0, 0.0, 17.619], [0.0, 1.471, 19.7], [2.081, 2.942, 19.7], [2.081, 4.414, 17.619], [0.0, 0.0, 21.781], [0.0, 1.471, 23.861], [2.081, 2.942, 23.861], [2.081, 4.414, 21.781], [0.0, 0.0, 25.942], [0.0, 1.471, 28.022], [2.081, 2.942, 28.022], [2.081, 4.414, 25.942], [0.0, 0.0, 30.103], [0.0, 1.471, 32.184], [2.081, 2.942, 32.184], [2.081, 4.414, 30.103], [0.0, 5.885, 17.619], [0.0, 7.356, 19.7], [2.081, 8.828, 19.7], [2.081, 10.299, 17.619], [0.0, 5.885, 21.781], [0.0, 7.356, 23.861], [2.081, 8.828, 23.861], [2.081, 10.299, 21.781], [0.0, 5.885, 25.942], [0.0, 7.356, 28.022], [2.081, 8.828, 28.022], [2.081, 10.299, 25.942], [0.0, 5.885, 30.103], [0.0, 7.356, 32.184], [2.081, 8.828, 32.184], [2.081, 10.299, 30.103], [4.161, 0.0, 17.619], [4.161, 1.471, 19.7], [6.242, 2.942, 19.7], [6.242, 4.414, 17.619], [4.161, 0.0, 21.781], [4.161, 1.471, 23.861], [6.242, 2.942, 23.861], [6.242, 4.414, 21.781], [4.161, 0.0, 25.942], [4.161, 1.471, 28.022], [6.242, 2.942, 28.022], [6.242, 4.414, 25.942], [4.161, 0.0, 30.103], [4.161, 1.471, 32.184], [6.242, 2.942, 32.184], [6.242, 4.414, 30.103], [4.161, 5.885, 17.619], [4.161, 7.356, 19.7], [6.242, 8.828, 19.7], [6.242, 10.299, 17.619], [4.161, 5.885, 21.781], [4.161, 7.356, 23.861], [6.242, 8.828, 23.861], [6.242, 10.299, 21.781], [4.161, 5.885, 25.942], [4.161, 7.356, 28.022], [6.242, 8.828, 28.022], [6.242, 10.299, 25.942], [4.161, 5.885, 30.103], [4.161, 7.356, 32.184], [6.242, 8.828, 32.184], [6.242, 10.299, 30.103]]}, "superlattice_after_relaxing": {"cell_A": [[8.323, 0.0, 0.0], [0.0, 11.77, 0.0], [0.0, 0.0, 33.224]], "symbols": ["Zn", "Se", "Zn", "Se", "Cd", "Se", "Cd", "Se", "Zn", "Se", "Zn", "Se", "Zn", "Se", "Zn", "Se", "Cd", "Se", "Mg", "Se", "Cd", "Se", "Cd", "Se", "Zn", "Se", "Mg", "Se", "Cd", "Se", "Mg", "Se", "Zn", "Se", "Zn", "Se", "Cd", "Se", "Cd", "Se", "Zn", "Se", "Zn", "Se", "Zn", "Se", "Zn", "Se", "Cd", "Se", "Mg", "Se", "Cd", "Se", "Cd", "Se", "Zn", "Se", "Mg", "Se", "Cd", "Se", "Mg", "Se", "In", "P", "In", "P", "In", "P", "In", "P", "In", "P", "In", "P", "In", "P", "In", "P", "In", "P", "In", "P", "In", "P", "In", "P", "In", "P", "In", "P", "In", "P", "In", "P", "In", "P", "In", "P", "In", "P", "In", "P", "In", "P", "In", "P", "In", "P", "In", "P", "In", "P", "In", "P", "In", "P", "In", "P", "In", "P", "In", "P", "In", "P", "In", "P"], "positions_A": [[0.033, 11.84, 0.941], [0.062, 1.504, 2.968], [2.045, 2.975, 3.033], [2.082, 4.49, 1.067], [0.037, 11.693, 5.09], [0.013, 1.335, 7.316], [2.05, 2.99, 7.251], [1.965, 4.406, 5.032], [0.027, 5.941, 0.963], [0.059, 7.261, 3.071], [2.043, 8.712, 3.085], [1.966, 10.272, 1.151], [0.041, 5.915, 5.136], [0.069, 7.246, 7.233], [2.046, 8.723, 7.29], [2.075, 10.012, 5.176], [4.129, 11.825, 0.986], [4.105, 1.64, 3.116], [6.284, 2.991, 3.057], [6.241, 4.558, 1.022], [4.113, 11.684, 5.111], [4.173, 1.461, 7.23], [6.296, 3.007, 7.264], [6.362, 4.508, 5.1], [4.133, 5.945, 0.925], [4.105, 7.387, 2.924], [6.282, 8.732, 3.029], [6.359, 10.351, 1.055], [4.123, 5.921, 5.123], [4.103, 7.372, 7.34], [6.286, 8.745, 7.264], [6.239, 10.13, 5.132], [0.036, 11.703, 9.311], [0.068, 1.495, 11.218], [2.049, 2.971, 11.321], [2.084, 4.515, 9.397], [0.043, 11.692, 13.345], [-0.002, 1.378, 15.543], [2.061, 3.028, 15.627], [1.963, 4.365, 13.342], [0.037, 5.904, 9.316], [0.06, 7.276, 11.366], [2.041, 8.728, 11.332], [1.96, 10.159, 9.313], [0.04, 5.879, 13.404], [0.075, 7.307, 15.455], [2.053, 8.832, 15.624], [2.073, 10.017, 13.426], [4.121, 11.69, 9.352], [4.104, 1.621, 11.384], [6.284, 2.986, 11.327], [6.239, 4.614, 9.352], [4.105, 11.684, 13.399], [4.161, 1.417, 15.559], [6.261, 3.039, 15.62], [6.355, 4.474, 13.398], [4.124, 5.919, 9.314], [4.105, 7.41, 11.248], [6.284, 8.743, 11.324], [6.362, 10.278, 9.307], [4.116, 5.883, 13.401], [4.092, 7.399, 15.586], [6.269, 8.784, 15.564], [6.238, 10.148, 13.419], [-0.004, -0.108, 17.734], [0.001, 1.486, 19.716], [2.08, 2.961, 19.726], [2.08, 4.459, 17.679], [-0.002, 0.036, 21.82], [-0.001, 1.499, 23.905], [2.077, 2.97, 23.9], [2.078, 4.427, 21.815], [0.001, 0.02, 25.981], [0.0, 1.484, 28.069], [2.08, 2.96, 28.048], [2.079, 4.441, 25.978], [-0.0, 0.029, 30.168], [0.01, 1.45, 32.282], [2.066, 2.923, 32.126], [2.076, 4.457, 30.112], [0.006, 5.884, 17.734], [-0.005, 7.412, 19.753], [2.077, 8.87, 19.697], [2.068, 10.213, 17.528], [-0.004, 5.899, 21.809], [-0.002, 7.374, 23.889], [2.077, 8.85, 23.873], [2.077, 10.332, 21.793], [0.0, 5.915, 25.981], [0.001, 7.391, 28.06], [2.083, 8.859, 28.056], [2.08, 10.317, 25.964], [0.001, 5.926, 30.147], [0.006, 7.304, 32.287], [2.069, 8.763, 32.165], [2.082, 10.323, 30.154], [4.154, -0.115, 17.716], [4.154, 1.477, 19.706], [6.237, 2.959, 19.708], [6.238, 4.475, 17.67], [4.158, 0.034, 21.811], [4.158, 1.502, 23.889], [6.241, 2.969, 23.894], [6.239, 4.421, 21.804], [4.159, 0.02, 25.959], [4.161, 1.486, 28.039], [6.242, 2.96, 28.04], [6.242, 4.443, 25.972], [4.164, 0.03, 30.132], [4.164, 1.524, 32.177], [6.267, 2.924, 32.131], [6.25, 4.451, 30.108], [4.151, 5.886, 17.776], [4.159, 7.415, 19.785], [6.239, 8.881, 19.736], [6.242, 10.238, 17.602], [4.159, 5.898, 21.832], [4.159, 7.378, 23.904], [6.242, 8.849, 23.891], [6.24, 10.337, 21.825], [4.159, 5.912, 25.989], [4.162, 7.384, 28.067], [6.241, 8.857, 28.049], [6.241, 10.322, 25.969], [4.164, 5.921, 30.158], [4.159, 7.333, 32.274], [6.258, 8.759, 32.145], [6.244, 10.318, 30.139]]}, "run_times": ["r²SCAN+rVV10 relaxation of a strained layer in VASP, 2 runs (4 to 32 atoms): 53 to 2,445 s each on 16 vCPUs (AMD EPYC, Intel Xeon).", "r²SCAN and HSE06 levels of a strained layer in VASP, 2 runs (4 to 32 atoms): 90 to 2,147 s each on 16 vCPUs (AMD EPYC, Intel Xeon).", "r²SCAN levels of a strained layer, without and with spin–orbit coupling, in VASP, 2 runs (4 to 32 atoms): 52 to 928 s each on 16 vCPUs (Intel Xeon).", "r²SCAN relaxation of the superlattice in VASP (128 atoms): 2,978 s on 60 vCPUs (Intel Xeon)."]}